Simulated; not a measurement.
{"formula": "MnSbO4", "space_group": "Cmmm", "property": "relaxed structure and formation energy", "method": {"name": "r²SCAN+U (U = 1.7 eV on Mn)", "program": "dft", "known_error": "On oxides and halides with a U in our tests, it missed measured formation enthalpies by 0.03 eV per atom and volumes by 1% on average. Its competing phases and elements may have used one too. Put on one zero, their energies agreed within 0.13 meV per atom in nine of ten, but about one magnetic run in fifty ended in another state."}, "notes": ["A learned potential took the relaxation's first steps, and DFT finished it. No distortion of lower symmetry was looked for, except any that an order of spins or orbitals brings, so the crystal may be unstable against one.", "The values with spin–orbit coupling rest on a further run, with no atom moved and the spins started along c. All the others leave it out.", "The hull is built from a list of measured and predicted phases of these elements, in the same method. Most of those were relaxed by a learned potential and then loosely by DFT, which in a few left the potential's cell as it was.", "The energies of the metals with a U, and of O₂, F₂ and Cl₂, each have a shift that is fitted to measured formation enthalpies.", "A label such as O1 counts that element's sites, in the structure's order.", "The formation energy is relative to Mn's fitted energy, rhombohedral Sb and O₂'s fitted energy.", "Its gap is called direct or indirect in the zone of the magnetic cell, which is twice as large as the crystal's primitive cell and folds its bands.", "In our tests on oxides, the gap in r²SCAN with a U missed measured ones by 0.5 eV on average, and was about as often too wide as too narrow.", "r²SCAN+U can choose the wrong magnetic order, or give one to a crystal that really has none."], "caution": "Some of these results are doubtful; see the notes after them.", "values": {"formation_energy_eV_per_atom": -1.83, "energy_above_hull_meV_per_atom": 0, "band_gap_eV": 1.9, "gap_is_direct": false, "least_direct_gap_eV": 1.99, "density_g_per_cm3": 5.85, "volume_Å3_per_atom": 11.39, "magnetic_order": "antiferromagnetic", "kind_of_order_is_decided_in_this_method": true, "net_moment_μB_per_formula_unit": 0.0, "formation_energy_with_spin_orbit_eV_per_atom": -1.823, "band_gap_with_spin_orbit_eV": 1.9, "dimensions_of_bonding": 3, "is_polar": false, "nearest_neighbours_Å": {"Mn–O": 1.94, "Sb–O": 1.98}, "neighbours": {"Mn": "6 O (4 at 1.94 and 2 at 2.24 Å) [MnO₆ octahedron, uneven bonds, angles 79 to 101°]", "Sb": "6 O (4 at 1.98 and 2 at 1.99 Å) [SbO₆ octahedron, angles 82 to 98°]", "O1": "2 Mn at 1.94 Å and 1 Sb at 1.99 Å", "O2": "2 Sb at 1.98 Å (98° apart) and 1 Mn at 2.24 Å"}, "shortest_distances_of_other_pairs_Å": {"Mn–Mn": 3.0, "Sb–Sb": 3.0, "Mn–Sb": 3.55}, "lowest_mixture_of_other_formulas": [{"formula": "Mn2SbO6", "space_group": "P4_2/mnm", "share_of_atoms": 0.5, "formation_energy_eV_per_atom": -1.824, "structure_is_from": "our own calculations"}, {"formula": "MnSb2O6", "space_group": "P321", "share_of_atoms": 0.5, "formation_energy_eV_per_atom": -1.791, "structure_is_from": "the Materials Project"}], "energy_above_that_mixture_meV_per_atom": -22}, "structure": {"cell": {"a": 6.445, "b": 7.066, "c": 3.001}, "sites": [["Mn", "2a", 0, 0, 0], ["Sb", "2c", 0.5, 0, 0.5], ["O", "4h", 0.1906, 0, 0.5], ["O", "4i", 0, 0.3164, 0]], "relaxed_in": "r²SCAN+U (U = 1.7 eV on Mn)", "before_relaxation": {"source": "a calculated one from the Alexandria database", "space_group": "Cmmm", "cell": {"a": 6.535, "b": 7.188, "c": 3.042}, "sites": [["Mn", "2a", 0, 0, 0], ["Sb", "2c", 0.5, 0, 0.5], ["O", "4h", 0.1908, 0, 0.5], ["O", "4i", 0, 0.3171, 0]]}}, "notes_on_the_results": {"notes": ["Through its 6 O, Mn shares edges with 2 Mn, and corners with 8 Sb. Through its 6 O, Sb shares edges with 2 Sb, and corners with 8 Mn.", "Another structure of this formula, one built by analogy with a form of VSbO₄, in space group I4_1md, lies 13 meV per atom above the crystal.", "The relaxed crystal is itself among the listed phases, one built by analogy with a form of CrSbO₄.", "Occupations of the d shells' natural orbitals, out of 1 for each spin, with U = 1.7 eV on Mn: Mn, majority 1.00 × 2, 0.99, 0.98, 0.44 and minority 0.24, 0.13, 0.08, 0.07, 0.06.", "The electrons with a U may settle in several states, and this is the lowest that a search found in this cell."]}, "run_times": {"relaxation_and_ground_state": ["The learned potential PET-OMat, first guess at the structure, which DFT may not use (6 atoms): 9 s on 4 vCPUs (AMD EPYC).", "r²SCAN+U single point, 15 runs (spin-polarised): from 5 s (12 atoms, 36 k-points, light settings) to 14 s (6 atoms, 576 k-points) on 4 vCPUs (AMD EPYC), summing to 2.2 min.", "r²SCAN+U single point, 3 runs (spin-polarised): from 7 s (24 atoms, 72 k-points, light settings) to 10 s (12 atoms, 288 k-points) on 16 vCPUs (AMD EPYC), summing to 24 s.", "r²SCAN+U search for the lowest filling of the orbitals, 2 runs (spin-polarised, light settings): 4 s (6 atoms, 45 k-points) and 4 s (12 atoms, 3×3×3 k-mesh) on 4 vCPUs (AMD EPYC).", "r²SCAN+U relaxation (6 atoms, 252 k-points, spin-polarised, 6 steps): 16 s on 4 vCPUs (AMD EPYC).", "r²SCAN+U relaxation (12 atoms, 64 k-points, spin-polarised, 6 steps): 9 s on 16 vCPUs (AMD EPYC).", "r²SCAN+U single point with band energies, 2 runs (12 atoms, 288 k-points, spin-polarised): 9 s (bands at 36 k-points) and 15 s (bands at 134 k-points) on 16 vCPUs (AMD EPYC).", "r²SCAN+U single point with band energies (12 atoms, 48 k-points, bands at 15 k-points, spin-polarised): 15 s on 4 vCPUs (AMD EPYC).", "r²SCAN+U+SOC single point with band energies (12 atoms, 48 k-points, bands at 15 k-points): 29 s on 16 vCPUs (AMD EPYC).", "Together these used 35 vCPU-minutes."]}}